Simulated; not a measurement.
{"material": "amorphous Hf₀.₉Si₀.₁O₂ on monolayer WSe₂", "family": "amorphous insulators on monolayer channels", "design": {"channel": "WSe2", "host": "Hf", "guest": "Si", "share": 0.1, "nitrogen": 0}, "what": "one cell of amorphous Hf₀.₉Si₀.₁O₂", "formula": "Hf30O66Si3", "method": "Quenched from the melt with the learned potential PET-MAD, which also gave the vibrations, and relaxed with its cell in r²SCAN (our DFT code). The gap with vibrations is from one snapshot, so its difference from the gap at rest is noisy. A gap is at Γ. It passes over one filled level for every 20 anions, and up to as many empty ones that are spread over fewer than ten atoms. The optical permittivity is from r²SCAN in VASP.", "check_against_measurements": {"summary": "This method failed its check, against 20 barriers for holes by photoemission on MoS₂ and WS₂ of one or more layers. A change of insulator was 1.31 eV off (root mean square), where 0.5 was allowed and predicting no change gives 1.28. The values were 1.0 eV off, and the worst, one each of TiO₂ and ZnO, 2.5 eV. Three changes of channel on silica were 0.95 eV off, against 0.57. Six conduction edges by internal photoemission were from 0.4 eV too low to 1.4 eV too high. These figures are from before hydrogen was tethered to the anions in the melt. The channel's gap, which the barrier for electrons subtracts, is unchecked, as are the density, the permittivity and the bonds.", "properties": {}}, "caveats": ["By our own rule, a cell is partly crystallised if its cations' strongest Bragg peak is over half a perfect crystal's. Glassy ones have 0.15 to 0.4 of it, and some lie between.", "The hybrid's gaps of these glasses can miss those of real films by about 2 eV either way. Silica's is 9.9 eV against a measured 8.9 (Afanas'ev and Stesmans, 2000)."], "quench_ps": 13.8, "partly_crystallised": false, "density_g_cm3": 8.449, "optical_permittivity_zz": 3.996, "gap_ev": {"r2scan": 4.691, "hse06": 5.808, "dielectric_dependent_pbe0": 6.571, "dielectric_dependent_pbe0_with_vibrations": 6.356}, "cations": {"Hf": {"anions_around": 6.5, "median_bond_angstrom": 2.111}, "Si": {"anions_around": 4.0, "median_bond_angstrom": 1.632}}, "largest_force_left_ev_angstrom": 0.061, "structure_from_learned_potential": {"lattice_angstrom": [[10.867, 0.0, 0.0], [0.0, 10.867, 0.0], [0.0, 0.0, 10.867]], "sites_fractional": [["O", 0.6539, 0.422, 0.6425], ["O", 0.8024, 0.8141, 0.2938], ["O", 0.7592, 0.7413, 0.0734], ["Hf", 0.0237, 0.7367, 0.7171], ["Hf", 0.8497, 0.8988, 0.1414], ["O", 0.1709, 0.0526, 0.2724], ["Hf", 0.7394, 0.0209, 0.6612], ["Hf", 0.8235, 0.1907, 0.2907], ["O", 0.453, 0.7129, 0.9001], ["O", 0.3301, 0.9355, 0.5186], ["Hf", 0.1277, 0.8153, 0.9863], ["O", 0.1378, 0.0702, 0.5017], ["O", 0.2368, 0.3962, 0.8966], ["Hf", 0.3438, 0.0274, 0.9827], ["O", 0.4429, 0.3287, 0.808], ["O", 0.1312, 0.0134, 0.0012], ["O", 0.7347, 0.9543, 0.0008], ["Si", 0.3402, 0.7579, 0.8216], ["O", 0.5065, 0.951, 0.0782], ["O", 0.9203, 0.0652, 0.1456], ["Hf", 0.3542, 0.4371, 0.3654], ["Hf", 0.3298, 0.1091, 0.4207], ["O", 0.275, 0.1146, 0.821], ["O", 0.424, 0.998, 0.2995], ["O", 0.156, 0.6886, 0.5828], ["O", 0.4132, 0.3922, 0.1854], ["O", 0.0449, 0.8912, 0.8262], ["O", 0.5558, 0.5399, 0.3073], ["Hf", 0.6734, 0.6793, 0.2492], ["O", 0.7348, 0.6371, 0.4292], ["Hf", 0.5989, 0.9739, 0.4035], ["O", 0.1517, 0.6328, 0.083], ["Hf", 0.6083, 0.4044, 0.1887], ["O", 0.7586, 0.9254, 0.5005], ["Hf", 0.6307, 0.3319, 0.8154], ["Hf", 0.284, 0.2912, 0.7115], ["Hf", 0.4032, 0.9902, 0.6917], ["O", 0.6031, 0.6861, 0.6404], ["O", 0.2839, 0.8941, 0.8533], ["Hf", 0.3076, 0.7513, 0.5084], ["O", 0.5596, 0.9788, 0.5951], ["O", 0.5248, 0.1472, 0.4289], ["Hf", 0.6293, 0.2706, 0.5197], ["Hf", 0.824, 0.589, 0.9787], ["Hf", 0.5891, 0.5566, 0.5136], ["Hf", 0.9852, 0.1822, 0.5564], ["O", 0.9565, 0.09, 0.3807], ["O", 0.0109, 0.8114, 0.1307], ["O", 0.7925, 0.1735, 0.5013], ["O", 0.7777, 0.4266, 0.8916], ["O", 0.2484, 0.4159, 0.5802], ["O", 0.5015, 0.9689, 0.852], ["O", 0.9735, 0.6816, 0.9061], ["O", 0.8467, 0.6808, 0.6575], ["O", 0.9897, 0.6305, 0.4004], ["O", 0.6985, 0.6643, 0.8609], ["Hf", 0.597, 0.8166, 0.9613], ["Hf", 0.1105, 0.5288, 0.9108], ["O", 0.9769, 0.8569, 0.5925], ["O", 0.3623, 0.1599, 0.606], ["Hf", 0.8655, 0.3009, 0.0076], ["O", 0.9142, 0.0883, 0.7083], ["O", 0.0077, 0.2034, 0.9479], ["O", 0.7284, 0.1956, 0.9145], ["O", 0.2816, 0.2732, 0.3657], ["O", 0.4915, 0.3881, 0.4794], ["O", 0.7223, 0.8678, 0.7637], ["O", 0.2743, 0.7627, 0.3171], ["O", 0.9692, 0.4608, 0.0072], ["O", 0.283, 0.8662, 0.0836], ["O", 0.7239, 0.2528, 0.1333], ["O", 0.7003, 0.3267, 0.346], ["O", 0.6431, 0.1848, 0.6915], ["O", 0.0545, 0.5324, 0.726], ["O", 0.7439, 0.5234, 0.1451], ["O", 0.6994, 0.0461, 0.2484], ["O", 0.5624, 0.3955, 0.0018], ["Hf", 0.3837, 0.3316, 0.0036], ["Hf", 0.0743, 0.081, 0.8251], ["O", 0.0453, 0.8588, 0.3646], ["O", 0.2623, 0.1972, 0.0697], ["O", 0.1933, 0.5347, 0.3589], ["O", 0.3788, 0.7845, 0.6813], ["Hf", 0.0918, 0.1518, 0.1286], ["O", 0.5514, 0.8035, 0.3476], ["Hf", 0.1119, 0.6874, 0.2662], ["Hf", 0.6389, 0.0994, 0.0534], ["Si", 0.0784, 0.0021, 0.3795], ["Hf", 0.8771, 0.7713, 0.465], ["O", 0.5364, 0.7244, 0.1228], ["O", 0.9597, 0.2821, 0.1854], ["O", 0.4113, 0.6065, 0.4843], ["O", 0.9905, 0.3546, 0.5059], ["Hf", 0.4149, 0.838, 0.2106], ["O", 0.2093, 0.6849, 0.8459], ["O", 0.4768, 0.1692, 0.002], ["Si", 0.7178, 0.7225, 0.7231], ["Hf", 0.0937, 0.5027, 0.5329], ["O", 0.107, 0.2224, 0.7]]}, "structure_after_r2scan": {"lattice_angstrom": [[10.852, -0.023, 0.064], [-0.023, 11.027, 0.046], [0.064, 0.046, 10.667]], "sites_fractional": [["O", 0.6519, 0.4174, 0.6425], ["O", 0.7946, 0.8177, 0.295], ["O", 0.7649, 0.7431, 0.0701], ["Hf", 0.0271, 0.7394, 0.7158], ["Hf", 0.8511, 0.8995, 0.1411], ["O", 0.1713, 0.0497, 0.2758], ["Hf", 0.7351, 0.0187, 0.6672], ["Hf", 0.8228, 0.1899, 0.294], ["O", 0.4567, 0.7228, 0.9001], ["O", 0.3326, 0.9378, 0.5144], ["Hf", 0.1294, 0.818, 0.986], ["O", 0.1352, 0.0667, 0.5088], ["O", 0.2373, 0.3987, 0.899], ["Hf", 0.347, 0.0297, 0.9827], ["O", 0.4421, 0.3254, 0.8067], ["O", 0.1325, 0.0138, 0.002], ["O", 0.7389, 0.958, 0.9984], ["Si", 0.3438, 0.7632, 0.8195], ["O", 0.5106, 0.9493, 0.0743], ["O", 0.9207, 0.0648, 0.1461], ["Hf", 0.3459, 0.4324, 0.3721], ["Hf", 0.3283, 0.1074, 0.4139], ["O", 0.2756, 0.1152, 0.8189], ["O", 0.4246, 0.9983, 0.2918], ["O", 0.1608, 0.6929, 0.5786], ["O", 0.413, 0.3905, 0.1881], ["O", 0.048, 0.8915, 0.8259], ["O", 0.5563, 0.5401, 0.3073], ["Hf", 0.6726, 0.6788, 0.2472], ["O", 0.7331, 0.6371, 0.4289], ["Hf", 0.5956, 0.9714, 0.4042], ["O", 0.152, 0.6355, 0.0837], ["Hf", 0.608, 0.4038, 0.1917], ["O", 0.757, 0.9256, 0.5049], ["Hf", 0.6321, 0.3305, 0.8176], ["Hf", 0.2838, 0.2917, 0.7084], ["Hf", 0.3984, 0.9953, 0.6904], ["O", 0.6012, 0.679, 0.6395], ["O", 0.2871, 0.8983, 0.8478], ["Hf", 0.3159, 0.7514, 0.5069], ["O", 0.5596, 0.9829, 0.5953], ["O", 0.5242, 0.1446, 0.4226], ["Hf", 0.6237, 0.2659, 0.5204], ["Hf", 0.8253, 0.5872, 0.9773], ["Hf", 0.5875, 0.5505, 0.5123], ["Hf", 0.9835, 0.1835, 0.558], ["O", 0.9566, 0.0892, 0.3834], ["O", 0.0114, 0.8129, 0.1314], ["O", 0.7905, 0.1732, 0.5017], ["O", 0.781, 0.425, 0.8896], ["O", 0.2457, 0.4142, 0.5724], ["O", 0.504, 0.9786, 0.8477], ["O", 0.9759, 0.6813, 0.9058], ["O", 0.8463, 0.6827, 0.6575], ["O", 0.9867, 0.632, 0.4047], ["O", 0.6967, 0.6558, 0.8618], ["Hf", 0.6034, 0.8213, 0.9561], ["Hf", 0.1145, 0.5324, 0.9137], ["O", 0.9747, 0.8572, 0.5933], ["O", 0.3616, 0.1633, 0.6009], ["Hf", 0.8689, 0.3015, 0.0076], ["O", 0.9126, 0.0857, 0.7106], ["O", 0.0105, 0.2034, 0.9482], ["O", 0.7335, 0.1963, 0.9153], ["O", 0.2748, 0.2699, 0.3627], ["O", 0.4883, 0.3835, 0.4792], ["O", 0.7119, 0.8593, 0.7677], ["O", 0.2737, 0.7623, 0.3157], ["O", 0.9711, 0.4615, 0.0074], ["O", 0.2853, 0.8673, 0.0805], ["O", 0.7245, 0.2536, 0.1358], ["O", 0.7011, 0.3286, 0.3498], ["O", 0.6418, 0.1827, 0.6946], ["O", 0.0573, 0.5362, 0.725], ["O", 0.742, 0.5248, 0.1444], ["O", 0.7, 0.046, 0.249], ["O", 0.5637, 0.3933, 0.001], ["Hf", 0.3842, 0.3297, 0.005], ["Hf", 0.0744, 0.0806, 0.8247], ["O", 0.04, 0.8598, 0.364], ["O", 0.2639, 0.1945, 0.0695], ["O", 0.1895, 0.5345, 0.3555], ["O", 0.3865, 0.7889, 0.6779], ["Hf", 0.0919, 0.1504, 0.1304], ["O", 0.5439, 0.8021, 0.3535], ["Hf", 0.1116, 0.6881, 0.2682], ["Hf", 0.6415, 0.0996, 0.0555], ["Si", 0.0762, 0.9997, 0.3853], ["Hf", 0.8722, 0.7724, 0.4663], ["O", 0.5396, 0.7269, 0.1223], ["O", 0.9612, 0.2797, 0.1879], ["O", 0.4089, 0.6006, 0.4879], ["O", 0.9897, 0.3549, 0.5076], ["Hf", 0.4162, 0.8376, 0.2085], ["O", 0.2136, 0.6895, 0.8453], ["O", 0.48, 0.1698, 0.0064], ["Si", 0.7144, 0.7161, 0.723], ["Hf", 0.0883, 0.5043, 0.5319], ["O", 0.1068, 0.2232, 0.7004]]}, "run_times": ["r²SCAN and HSE06 on the channel in our DFT code, 2 runs (3 to 12 atoms): 24 to 45 s each on 16 vCPUs (AMD EPYC, Intel Xeon).", "melt, quench and vibrations of the glass with PET-MAD, 6 runs (99 atoms): 1,576 to 2,757 s each on 4 vCPUs (AMD EPYC).", "r²SCAN relaxation of the glass in our DFT code, 6 runs (99 atoms): 158 to 299 s each on 16 vCPUs (AMD EPYC, Intel Xeon).", "levels of the glass in our DFT code, once with HSE06 and twice with dielectric-dependent PBE0, 6 runs (99 atoms): 419 to 753 s each on 16 vCPUs (AMD EPYC, Intel Xeon).", "melt and quench of the film with PET-MAD, 16 runs (132 atoms): 830 to 1,833 s each on 4 vCPUs (AMD EPYC, Intel Xeon).", "relaxation of the sheet on the film with PET-MAD and D3, 16 runs (168 atoms): 453 to 750 s each on 4 vCPUs (AMD EPYC).", "r²SCAN+rVV10 relaxation of the stack in our DFT code, 16 runs (168 atoms): 106 to 596 s each on 16 vCPUs (AMD EPYC, Intel Xeon)."]}